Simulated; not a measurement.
{"step": "MoOCl4* → MoCl4* + O*", "covered_by": "CH3*, 8 in the cell, or 7.1 a nm²", "face": "Mo(110)", "about": "Part of a network of reactions for the thermal atomic layer deposition of Mo on itself. The slab was cut from the crystal at rev-vdW-DF2's lattice (a = 3.149 Å), and is 6.7 Å thick, with its lowest 50% of atoms held. In rev-vdW-DF2's tests of this slab with Cl, CO and an adatom, a finer k-mesh than the energies' moved an energy of adsorption by up to 0.03 eV (1.5%), a wider cell (where the site was the same) by 0.02 eV (0.8%), and more held layers by 0.02 eV (0.9%), where the percentages are of those energies' mean size. ", "method": "Plane-wave PAW DFT in our DFT code. rev-vdW-DF2 made the structures and vibrations, from starts that learned potentials proposed, and r²SCAN+rVV10, optB88-vdW and RPBE are single points on those structures. optB88-vdW is close kin to rev-vdW-DF2, so their agreement shows little. RPBE has no dispersion, so it binds large fragments too weakly, to the slab and to each other. A star marks what is adsorbed. Energies are electronic, with no zero-point energy unless they say so. PET-MAD ran with D3 dispersion. The slab is Mo64, with its lowest 32 atoms held, in a cell of 1.12 nm² by 25 Å, with a dipole correction. Its k-mesh is 2×2 shifted for structures and 3×3 for energies, which are extrapolated from a Gaussian smearing of 0.2 eV. Each energy had a search for lower electronic states. rev-vdW-DF2's also tested for a magnet, and the other methods have spin only where it found one. In a bond or a structure the slab's atoms are marked (s) and the layer's (l), and z is from the slab's highest atom under the layer alone. Atoms count as bonded within 1.22 times the sum of their covalent radii plus 0.1 Å, and hollows of different stacking aren't told apart. Wavenumbers are with the slab held still, so by the reduced mass the stretch of a bond to one of its atoms is too low, by up to about half where that atom is much the lighter. The layer is held still too, so the stretch of a heavy atom's bond to one of its light atoms can be several times too low. The layer's copies are spectators, and whatever the equation names is added to them. Every structure has that same count, which stay whole on the slab but are arranged anew, and its energy is taken against the layer alone, as its own search arranged it, which needn't be the lowest way. What is added can squeeze the spectators into the rest of a small cell, which can cost more than on a wide face at this coverage. Only a metal atom that is added, bare or in a complex, may bond to spectators, and not if one of its ligands is their like. Any other bond to one counts as another species, and so as another step. Whether such a layer would form, or last at a process's temperature, isn't tested here. Each reactant and product is at its lowest found, in a cell of its own with the whole layer. But MoOCl4* was sought by landing the free molecule, so a lower form may lie behind a barrier. A path may pass through such a form, and the values still count from the given one.", "the_layer_alone_in_rev-vdW-DF2": {"copies_by_their_bonds": {"C to 2 Mo; H to 1 Mo": 3, "C to 3 Mo": 3, "C to 2 Mo": 2}}, "search": "The learned potential PET-MAD began 18 scans and 40 guesses with the bonds half made, tried tops in 80 further arrangements of the spectators, and refined the lowest. DFT tried 3 of its lowest paths, and a lower one may exist. Moves between sites, of the spectators too, are taken to be faster than the step.", "known_errors": ["Against 15 barriers of small molecules on Ru, Rh, Ir and NiAl, derived from measurements (three are those of functionals that match molecular beams, one of them RPBE), the mean absolute error was 0.41 eV (46% of the mean size) in rev-vdW-DF2, 0.50 (55%) in r²SCAN+rVV10, 0.35 (39%) in optB88-vdW and 0.16 (18%) in RPBE. On average rev-vdW-DF2 put the 7 from the gas 0.56 eV (77%) too low, the 5 splittings on the surface 0.29 eV (31%) too low and the 3 recombinations 0.28 eV (22%) too high. In rev-vdW-DF2, 29 differences between them of over 0.2 eV (0.87 on average) were 58% off, and 86% had the right sign. So rev-vdW-DF2 missed our pass mark (0.2 eV and 25%, with differences under 50% off and 85% right in sign). RPBE met it. Trends between faces are barely tested. No measured case had a halogen, a precursor or a large ligand, or was on Mo or a silicide.", "In all 26 whole reactions that were checked against tabulated enthalpies (of metal halides, carbonyls and RuO₄), all four methods put the way from the gaseous precursor to the film too far uphill, by a mean 1.6 to 1.9 eV a molecule (47% to 57% of the mean size). Their spread doesn't show this error, and how it's shared among the steps is unknown.", "That check is of clean faces. Among spectators only two values were checked, water's binding among O on Ru and CO's barrier to burning among O on Rh (with 0.44 of a layer, against the measured 0.5), and the mean absolute error was 0.18 eV (20% of the mean size) in rev-vdW-DF2, 0.33 (37%) in r²SCAN+rVV10, 0.18 (21%) in optB88-vdW and 0.27 (30%) in RPBE. These are too few for a pass.", "A lower arrangement may exist. A fragment that is no step's reactant has seldom had such a start.", "Of 161 random states and tops on covered faces, a search twice as long from another seed found one lower by over 0.1 eV for 29 (18%), by 1.12 eV at most, and only a higher one for 25. It found one for 1 of the 2 that had none.", "In 14 random cases with no spin in the narrower cells, VASP's r²SCAN+rVV10 gave the saddles' heights over their two ends within 0.008 eV of this program's on average (1.0% of their mean size), and 0.04 eV at worst."], "outcome": "The top is a saddle that was converged on DFT's forces, with a negative curvature along its mode. DFT relaxations from its two sides gave the structures before and after it. Those could stop at 0.05 eV/Å, so either may be a shelf and no true minimum.", "top_above_the_reactants_eV": {"covered": {"rev-vdW-DF2": 0.82, "r²SCAN+rVV10": 0.83, "optB88-vdW": 0.83, "RPBE": 0.84, "range": "0.02 eV, 2% of their mean size (0.01 eV without RPBE)"}, "clean": {"rev-vdW-DF2": 0.16, "r²SCAN+rVV10": 0.18, "optB88-vdW": 0.12, "RPBE": 0.12}}, "top_above_the_free_molecule_eV": {"covered": {"rev-vdW-DF2": -2.22, "r²SCAN+rVV10": -2.84, "optB88-vdW": -2.14, "RPBE": 0.88, "range": "3.72 eV, 184% of their mean size (0.70 eV without RPBE)", "signs": "differ, but only by RPBE's"}, "clean": {"rev-vdW-DF2": -5.92, "r²SCAN+rVV10": -6.61, "optB88-vdW": -5.86, "RPBE": -3.76}}, "rise_of_the_top_from_the_clean_face_eV": {"rev-vdW-DF2": 3.69, "r²SCAN+rVV10": 3.78, "optB88-vdW": 3.72, "RPBE": 4.64, "range": "0.95 eV, 24% of their mean size (0.09 eV without RPBE)", "signs": "agree"}, "rates": {"about": "By transition-state theory, at kT/h over the highest in free energy of the top and the two sides, with no tunnelling, diffusion or count of equivalent paths. Where two fragments meet, a constant is per site, and is to be multiplied by both coverages. The adsorbate's atoms vibrate harmonically on a rigid slab, with imaginary modes and those under 50 cm⁻¹ raised to that, which understates the entropy of what is loosely bound. They leave out the layer's own vibrations and the entropy of its arrangements. The products apart have no energy here, so no rise to them is counted.", "°C": [200, 300, 400], "forward": {"rev-vdW-DF2_zero_point_change_to_the_top_eV": -0.01, "rev-vdW-DF2_prefactor_over_the_top_at_300_°C_per_s": "3.1e+12", "log10_rate_constant_per_s": {"rev-vdW-DF2": [3.9, 5.4, 6.5], "r²SCAN+rVV10": [3.8, 5.3, 6.4], "optB88-vdW": [3.7, 5.3, 6.4], "RPBE": [3.6, 5.2, 6.3], "range": [0.3, 0.2, 0.2], "range_without_RPBE": [0.2, 0.1, 0.1]}}, "from_the_gas": {"about": "Of an ideal gas that is trapped at every collision, and then either leaves or takes this step, on 15 sites a nm². It assumes a free way to where the path begins, which may be a ready hole in the layer, so the real chance may be orders of magnitude lower.", "collisions_per_site_and_s_at_10_Pa": [5100.0, 4600.0, 4300.0], "log10_chance_per_collision_if_the_way_in_is_free": {"rev-vdW-DF2": [0.0, 0.0, 0.0], "r²SCAN+rVV10": [0.0, 0.0, 0.0], "optB88-vdW": [0.0, 0.0, 0.0], "RPBE": [-16.2, -14.4, -13.1], "range": [16.2, 14.4, 13.1], "range_without_RPBE": [0.0, 0.0, 0.0]}}}, "in_rev-vdW-DF2": {"apart": {"MoOCl4*": "Mo to 3 Mo; Cl to 2 Mo; Cl to 1 Mo; O to 3 Mo", "MoCl4*": "Mo to 3 Mo; Cl to 1 Mo; Cl to 3 Mo (×2); Mo to a spectator's C"}, "along_the_path": {"before": {"eV_against_the_top_on_the_structures_mesh": -0.07, "parting_Mo1–O6_Å": 2.29, "bonded": "Mo to 3 Mo; Cl to 1 Mo; Cl to 3 Mo; O to 3 Mo"}, "top": {"eV_against_the_top_on_the_structures_mesh": 0.0, "parting_Mo1–O6_Å": 2.74, "bonded": "Mo to 3 Mo; Cl to 1 Mo; Cl to 3 Mo; O to 3 Mo"}, "after": {"eV_against_the_top_on_the_structures_mesh": -0.25, "parting_Mo1–O6_Å": 3.54, "bonded": "Mo to 3 Mo; Cl to 1 Mo; Cl to 3 Mo; O to 3 Mo"}}, "at_the_top": {"bonds_to_the_slab_Å": {"Mo1–Mo(s)": [2.63, 2.7, 2.82], "Cl2–Mo(s)": [2.55], "Cl3–Mo(s)": [2.59, 2.66, 2.67], "O6–Mo(s)": [2.0, 2.03, 2.14]}, "own_bonds_Å": {"Mo1–Cl2": 2.37, "Mo1–Cl3": 2.52, "Mo1–Cl4": 2.35, "Mo1–Cl5": 2.39}, "bader_charge_e": -2.2, "bader_charges_e": {"Mo1": 1.07, "Cl2": -0.55, "Cl3": -0.57, "Cl4": -0.53, "Cl5": -0.55, "O6": -1.08}, "work_function_eV": {"the_layer_alone": 3.7, "with_it": 4.99}, "wavenumbers_cm-1": "62i 62 94 117 131 138 155 169 184 197 211 258 275 301 309 335 466 544", "to_the_nearest_spectators_Å": ["O6–H(l) 2.04", "Cl2–H(l) 2.24", "Cl4–H(l) 2.38"], "structure_Å": "Mo1 0.00 0.00 2.04; Cl2 2.24 0.68 2.42; Cl3 -2.50 -0.24 1.90; Cl4 -0.60 1.83 3.39; Cl5 -0.05 -1.53 3.87; O6 0.95 -2.40 1.11; Mo(s) 1.52 0.88 -0.02; Mo(s) -0.37 -1.67 -0.21; Mo(s) -1.20 0.84 -0.15; Mo(s) -3.06 -1.76 -0.12; Mo(s) -4.02 0.78 -0.04; Mo(s) 2.46 -1.77 -0.09; Mo(s) 0.55 -4.24 0.10; H(l) 2.67 -2.14 2.18; H(l) 4.40 0.45 1.89; H(l) -2.18 2.59 1.78"}}, "doubts": ["The barrier to getting through the layer from the gas has no estimate here, and may be what limits this step.", "Some of these results are doubtful; see the notes after them."], "notes_on_the_results": {"doubts": ["In rev-vdW-DF2 2 of 4 starts of MoOCl4* on the clean face didn't stay as they were. The lowest of those became MoOCl2* + 2 Cl*, 1.17 eV below the given state, which may be short-lived.", "On PET-MAD 63 of 64 starts of MoOCl4* on the clean face broke up, so it may split as it lands. Its state is only the lowest that stayed whole.", "In rev-vdW-DF2 4 of 5 starts of MoCl4* on the clean face didn't stay as they were. The lowest of those became MoCl2* + 2 Cl*, 0.98 eV below the given state, which may be short-lived.", "On PET-MAD 63 of 64 starts of MoCl4* on the clean face broke up, so it may split as it lands. Its state is only the lowest that stayed whole."]}, "run_times": ["a search for a fragment's layers with the learned potential PET-MAD (128 atoms): 2,259 s on 16 vCPUs (AMD EPYC).", "anneals by molecular dynamics, and relaxations with a learned potential, and not DFT (96 atoms): 105 s on one shared H100.", "relaxations with a learned potential, and not DFT (96 atoms): 1 s on one shared H100.", "rev-vdW-DF2 relaxation of a slab in our DFT code, 5 runs (96 atoms): 73 to 255 s each on 16 vCPUs (AMD EPYC, Intel Xeon).", "rev-vdW-DF2 single point on a slab in our DFT code, with a search for lower electronic states, 3 runs (96 to 102 atoms): 22 to 686 s each on 16 vCPUs (AMD EPYC, Intel Xeon).", "a search for a fragment's poses with the learned potential PET-MAD (70 atoms): 375 s on 16 vCPUs (AMD EPYC).", "a search for a step's saddles with the learned potential PET-MAD, 2 runs (70 to 102 atoms): 1,803 to 4,585 s each on 16 vCPUs (AMD EPYC, Intel Xeon).", "a search for a fragment's poses among spectators with the learned potential PET-MAD (102 atoms): 872 s on 16 vCPUs (AMD EPYC).", "rev-vdW-DF2 search for a saddle and its ends in our DFT code, with the learned potential PET-MAD choosing the steps (102 atoms): 1,102 s on 16 vCPUs (AMD EPYC).", "r²SCAN+rVV10 single point on a slab in our DFT code, with a search for lower electronic states, 2 runs (96 to 102 atoms): 133 to 722 s each on 16 vCPUs (AMD EPYC, Intel Xeon).", "optB88-vdW single point on a slab in our DFT code, with a search for lower electronic states, 2 runs (96 to 102 atoms): 44 to 84 s each on 16 vCPUs (AMD EPYC).", "RPBE single point on a slab in our DFT code, with a search for lower electronic states, 2 runs (96 to 102 atoms): 36 to 102 s each on 16 vCPUs (AMD EPYC, Intel Xeon).", "rev-vdW-DF2 force constants of an adsorbate by finite differences in our DFT code (102 atoms): 678 s on 16 vCPUs (AMD EPYC)."]}